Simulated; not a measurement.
{"formula": "CaSb10O10S6", "space_group": "C2/c", "property": "point defect", "of": {"defect": "O vacancy", "site": ["O", "8f", 0.0242, 0.1698, 0.4815]}, "method": {"name": "r²SCAN supercell at one k-point, searched from several starting structures in PBEsol, corrected for its size, and set against HSE06's band edges", "program": "VASP 6.6.1, with our DFT code for the band edges and the permittivity, and pydefect 0.10.1 for the correction", "known_error": "Seven anion vacancies' levels were 0.6 eV from measured ones on average; formation energies were 0.5 eV off for Schottky and Frenkel pairs, nearly all in halides, and a like calculation of neutral oxygen vacancies was 0.8 eV off."}, "notes": ["The remaining notes are on the crystal's structure and ground state.", "The gap in r²SCAN is typically 20 to 30% too narrow, by our tests."], "caution": "Some of these results are doubtful; see the notes after them.", "structure": {"cell": {"a": 25.599, "b": 5.721, "c": 17.142, "beta": 117.58}, "sites": [["Ca", "4e", 0, 0.0513, 0.25], ["Sb", "8f", 0.0484, 0.4932, 0.9096], ["Sb", "8f", 0.0601, 0.056, 0.0836], ["Sb", "8f", 0.097, 0.3885, 0.7501], ["Sb", "8f", 0.1638, 0.1131, 0.4503], ["Sb", "8f", 0.2261, 0.4095, 0.1324], ["O", "8f", 0.0242, 0.1698, 0.4815], ["O", "8f", 0.0298, 0.3844, 0.1796], ["O", "8f", 0.0438, 0.1439, 0.6637], ["O", "8f", 0.0615, 0.2808, 0.8251], ["O", "8f", 0.0824, 0.2451, 0.3717], ["S", "8f", 0.1723, 0.0722, 0.3119], ["S", "8f", 0.1751, 0.2533, 0.6417], ["S", "8f", 0.2043, 0.4836, 0.9742]], "relaxed_in": "r²SCAN", "starting_structure": "a measured one from the Crystallography Open Database"}, "values": {"host_band_gap_eV": 2.5, "stable_charges": [2, 0], "further_charges_may_be_stable": true, "transition_levels": [{"charges": "+2/0", "above_valence_band_eV": 1.18, "below_conduction_band_eV": 1.32}], "formation_energy_with_fermi_level_at_valence_band_top_eV": {"+2": -1.18, "+1": 0.14, "0": 1.18}, "formation_energy_with_fermi_level_in_mid_gap_eV": 1.18, "growth_for_these_energies": {"favours_the_defect": "most", "chemical_potentials_from_elements_at_0_K_eV": {"O": -2.41}, "in_equilibrium_with": ["elemental Sb", "solid Ca₂Sb₂O₇ from the Materials Project", "solid Sb₂S₃ from the Materials Project"]}, "opposite_growth": {"chemical_potentials_from_elements_at_0_K_eV": {"O": -2.18}, "in_equilibrium_with": ["solid Sb₂O₃ from the Materials Project", "solid Sb₂OS₂ from the Materials Project", "solid CaSO₄ from the Materials Project"], "adds_to_formation_energy_eV": 0.22}, "capture_of_a_carrier": {"charge_before": 1, "captures": "hole", "zero_phonon_line_eV": 1.32, "relaxation_energy_eV": 0.71, "mean_phonon_energy_meV": 20, "huang_rhys_factor": null, "classical_barrier_to_nonradiative_capture_eV": 0.13, "emission_peak_if_radiative_eV": 0.6, "emission_width_at_300_K_eV": 0.46}}, "ground_state": {"method": "r²SCAN", "program": "our DFT code", "energy_above_hull_meV_per_atom": 0, "magnetic_order": "none"}, "notes_on_the_results": {"notes": ["The perfect crystal gains by a distortion that a defect or a carrier set off in another calculation, so it is probably unstable at 0 K, and these numbers are for the undistorted form.", "Charges from +2 to 0 were calculated, in a supercell of 108 atoms whose images lie 11.4 Å apart. There, at one mean-value k-point, away from Γ, VASP relaxed eight defect structures with PBEsol, and then, with r²SCAN, the best at each charge that the defect held. A relaxation stops, often at its first step in the second functional, once it is predicted to gain under 4 meV more in the first or 8 meV in the second, and that gain is counted. One that runs out of steps may have up to 50 meV left. The size correction (after Kumagai and Oba) uses a static permittivity taken as 15 to 26 by axis. In our DFT code's perturbation theory with r²SCAN a polar vibration is too near zero in frequency to fix the permittivity, and that vibration is taken as real and very soft. Of three sites it is on the one that is lowest at a charge of +2, by 0.45 and 0.72 eV in PBEsol. Its other charges were started only there, and on another site its levels may differ. Of the five sites that O has, only three were calculated.", "Aligned by the mean electrostatic potential, HSE06's valence-band top lies 0.31 eV below r²SCAN's, and its conduction-band bottom 0.18 eV above r²SCAN's, whose gap is 2.02 eV with the supercell's settings. These values leave out spin–orbit coupling, which narrows the ground state's gap by 0.04 eV. Unless it is said below, a deep level stays put while those edges move, so its depth changes by that edge's shift.", "The level (+2/0) takes more than one electron at once (negative U), and there the charge +1 lies 0.14 eV higher.", "At a charge of +2, its 2 nearest Sb (at first 2.02 Å away) move about 0.55 Å outwards. At a charge of 0, its 2 nearest Sb (at first 2.02 Å away) move by up to 0.3 Å inwards.", "At a charge of +1 the defect can capture a hole from the valence-band top, which frees 1.32 eV. The atoms then move, by 11.9 amu^½ Å in mass-weighted distance, and give 0.71 eV to phonons, so the emission peaks at 0.60 eV. Of that relaxation, 0.10 eV is the correction for the cell's size, mostly for the ions' polarisation beyond it. The motion and its forces are only those within the cell. By the forces that set off that motion, the phonons' mean energy is 20 meV, and so the Huang–Rhys factor is 35. That makes the band 0.28 eV wide at half its height in the cold, and 0.46 eV at 300 K. The two states' parabolas cross 0.13 eV up, which is the classical barrier to capture without light. Any error in HSE06's gap passes into these energies. This capture is at the level (+2/+1), 1.32 eV above the valence-band top and 1.19 eV below the conduction-band bottom. That isn't among the levels above, since the state at a charge of +1 misses being stable by 0.14 eV where it comes nearest. In that state, with one unpaired electron and 63% of the atoms' spin on one Sb, its 2 nearest Sb (at first 2.02 Å away) move by 0.2 to 0.7 Å outwards. Stiff modes rule the phonons' mean energy, and far softer ones the atoms' motion, so that Huang–Rhys factor can't be trusted. In our tests in GaN, this method's emission peaks were 0.15 to 0.9 eV too low.", "No run was made at a negative charge, since the search stops where PBEsol shows no level of the defect's own for more electrons, so such a state isn't ruled out.", "O₂ is taken as no richer than at 1000 K and 1 bar, and all else is at 0 K. With the Fermi level less than 0.59 eV above the valence-band top its energy is below zero, so it would form until it had pushed the Fermi level back.", "HSE06 often makes so wide a gap too narrow, by a few tenths of an eV or, in the widest, by over 2 eV, so levels may lie further from one edge or both than is given, and one just inside the true gap may be missed. The edges' error also passes into the formation energies of charged states, and of those with a shallow or localised carrier."]}, "run_times": {"this_property": ["Our DFT code, HSE06 single point with band energies (54 atoms, 5 k-points, bands at 4 k-points): 12 min on 32 vCPUs (AMD EPYC).", "Our DFT code, r²SCAN single point with band energies (54 atoms, 24 k-points, bands at 4 k-points): 27 s on 16 vCPUs (AMD EPYC).", "Our DFT code, r²SCAN DFPT Γ-point phonons, permittivity and Born charges with their ground state (54 atoms, 24 k-points, further k-points of its own for the field's response): 15 min on 16 vCPUs (AMD EPYC).", "Our DFT code, r²SCAN DFPT Γ-point phonons with their ground state (54 atoms, 60 k-points): 40 min on 16 vCPUs (AMD EPYC).", "pydefect, finite-size charge corrections, 10 runs: 3 to 4 s each on 4 vCPUs (AMD EPYC), summing to 33 s.", "Its runs, timed or not, include those on the perfect crystal, and any on an element, but not those behind its hull of competing phases."]}}